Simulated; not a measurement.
{"formula": "Na2CaMgBi2", "space_group": "Pmc2_1", "property": "refractive index and optical absorption", "method": {"name": "r²SCAN+rVV10 by independent particles, moved to HSE06's gap, without excitons, local fields, phonons or spin–orbit coupling", "program": "dft", "known_error": "In our test on PbTe, whose gap spin–orbit coupling nearly closes, this method falsely made it a solar cell of 28% efficiency."}, "notes": ["If p, d or f levels of Bi form a band edge, spin–orbit coupling mixes them, which can shrink the spread between polarisations.", "The onsets share the error of HSE06's gap. In our tests on 56 compounds of Tl, Pb or Bi, HSE06 without spin–orbit coupling missed the measured gap by 0.5 eV on average, and was usually too wide.", "The remaining notes are on the crystal's structure and ground state.", "The ground state's two gaps alone don't show whether spin–orbit coupling has inverted the bands.", "Without spin–orbit coupling, the gap in r²SCAN+rVV10 of a compound of Pb, Bi or Po can be far wider than the real one, as it is in PbTe and Bi₂Te₃.", "With spin–orbit coupling a gap in r²SCAN+rVV10 is usually too narrow, unless the bands are inverted, so it needn't be nearer the real one than the gap without."], "caution": "Some of these results are doubtful; see the notes after them.", "structure": {"cell": {"a": 4.781, "b": 9.22, "c": 7.907}, "sites": [["Na", "2a", 0, 0.1682, 0], ["Na", "2b", 0.5, 0.0806, 0.3183], ["Ca", "2a", 0, 0.4437, 0.3647], ["Mg", "2b", 0.5, 0.3126, 0.7042], ["Bi", "2a", 0, 0.159, 0.6007], ["Bi", "2b", 0.5, 0.381, 0.0794]], "relaxed_in": "r²SCAN+rVV10", "starting_structure": "a calculated one, made by putting other elements into a structure from the Materials Project or the Crystallography Open Database and relaxing it with the learned potential PET-OMat"}, "values": {"refractive_index_at_long_wavelengths": 3.35, "electronic_permittivity": 11.2, "refractive_index_at_589_nm": 4.23, "refractive_index_at_589_nm_by_polarisation": {"along a": 4.15, "along b": 4.16, "along c": 4.36}, "birefringence_at_long_wavelengths": 0.108, "birefringence_at_589_nm": 0.203, "abbe_number": null, "onset_of_direct_absorption_at_1_per_μm_eV": 0.87, "onset_above_band_gap_eV": 0.3, "onset_of_direct_absorption_at_10_per_μm_eV": 1.91, "direct_absorption_at_589_nm_per_μm": 19, "efficiency_of_an_ideal_solar_cell_0.5_μm_thick_by_direct_absorption_percent": 15.0}, "ground_state": {"method": "r²SCAN+rVV10", "program": "dft", "energy_above_hull_meV_per_atom": 0, "magnetic_order": "none"}, "notes_on_the_results": {"notes": ["Spin–orbit coupling takes much of HSE06's gap, so this spectrum, which lacks it, may be far from the real one.", "Every transition is moved down by 0.04 eV, which makes the least direct gap 0.57 eV, as in HSE06. That is also its band gap.", "The transition across r²SCAN+rVV10's least direct gap, at Γ, is allowed: its Kane energy 2|p|²/m is 3.53 eV, as a mean over polarisations (0.00 along a, 0.00 along b and 11 along c).", "Some polarisation reaches 1 per μm at 0.65 eV, and at 0.96 eV all of them do, a spread of 0.31 eV. By axis, it is first reached at 0.89 eV along a, 0.96 eV along b and 0.65 eV along c.", "Up to 8 eV, the mean ε₂, smoothed by 0.1 eV, has a peak of 21 at 2.9 eV.", "Light of 589 nm lies above the direct gap, so the index there is the real part of a complex one, which we haven't tested and which can change fast with the wavelength. The mean index rises by 0.2179 from 656 to 486 nm, for an Abbe number of 14.8, which doesn't count, since the crystal absorbs at or near those wavelengths.", "Sunlight (AM1.5G) offers 63.7 mA/cm² above the band gap of 0.57 eV, of which a film 500 nm thick on a mirror, with no reflection at its front, absorbs 54.2. With only the radiative loss of a perfect absorber with that gap, a film's efficiency would be 15.0%.", "Spin–orbit coupling, which is left out, narrows the least direct gap by 0.52 eV, and may move the onsets by as much. A solar cell's efficiency could be far from this one.", "Spin–orbit coupling may invert these bands, which would make this spectrum's edge false."]}, "run_times": {"this_property": ["HSE06 single point with band energies (12 atoms, 54 k-points, bands at 2 k-points): 16 s on 16 vCPUs (AMD EPYC).", "r²SCAN+rVV10 single point with independent-particle optics (12 atoms, 108 k-points, 140 bands, k·p interpolation between the k-points): 3.6 min on 4 vCPUs (Intel Xeon).", "r²SCAN+rVV10 single point with independent-particle optics (12 atoms, 108 k-points, 1 k-point for the optics, 30 empty bands): 1.8 min on 4 vCPUs (Intel Xeon).", "Together these used 26 vCPU-minutes."]}}